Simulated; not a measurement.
{"formula": "MnF2", "space_group": "P4_2/mnm", "property": "the electronic and static permittivities, Born charges and optical vibrations at Γ", "method": {"name": "the dielectric response, starting from the crystal as relaxed in r²SCAN+D3", "program": "our DFT code", "run_in": "PBEsol+U", "as_run": ["Perturbation theory here doesn't take r²SCAN+D3 with spin, so the crystal was relaxed again in PBEsol+U, with a U of 3.9 eV on Mn. Its cell is then 2.9% larger, and its gap on the k-mesh is 3.46 eV."], "in_general": "Perturbation theory gives the electronic permittivity and Born charges, without dispersion corrections. Where it can't take the ground state's functional, the crystal is relaxed in another. Harmonic vibrations give the ions' part. Against measurements, r²SCAN's electronic permittivity was typically 5% off (HSE06's 2%), at worst 31% high or 66% low, and the top frequency 3%. Across 120 crystals, r²SCAN's static permittivity was typically 4% off below 20, and 21% above. Our DFT code gives the electrons' response and force constants. A repeat uses VASP. Our own scripts take slopes where VASP gives only forces or Berry phases, impose symmetry and sum rules, find the modes, and apply Gonze and Lee's formulas.", "caveats": ["In our tests on other crystals, without a U, PBEsol's electronic permittivity was typically 10% above measurement, and more at narrow gaps."]}, "notes": ["Our DFT code calculated the response to a field and the vibrations at Γ by perturbation theory in PBEsol+U, for the relaxed crystal, in its magnetic order."], "caution": "Some of these results are doubtful; see the notes after them.", "values": {"electronic_permittivity": 2.48, "static_permittivity": 7.8, "refractive_index": 1.575, "birefringence": 0.033, "lowest_optical_vibration_at_Γ_in_cm⁻¹": 53, "highest_vibration_at_Γ_without_the_longitudinal_shift_in_cm⁻¹": 464, "highest_vibration_at_Γ_with_the_longitudinal_shift_in_cm⁻¹": 479}, "structure": {"cell": {"a": 4.851, "c": 3.287}, "sites": [["Mn", "2a", 0, 0, 0], ["F", "4f", 0.3037, 0.3037, 0]], "relaxed_in": "r²SCAN+D3", "starting_structure": "a measured one from the Crystallography Open Database"}, "notes_on_the_results": {"notes": ["Perturbation theory here doesn't take r²SCAN+D3 with spin, so the crystal was relaxed again in PBEsol+U, with a U of 3.9 eV on Mn. Its cell is then 2.9% larger, and its gap on the k-mesh is 3.46 eV. In our tests on other crystals, without a U, PBEsol's electronic permittivity was typically 10% above measurement, and more at narrow gaps.", "Electronic permittivity ε∞, with the ions held: 2.44 in the plane of a and b and 2.55 along c, with a mean of 2.48. Well below the gap and above the vibrations, the mean gives a refractive index of 1.575, and the birefringence is 0.033, with the higher index for a field along c.", "Born charges in e, as means over directions: Mn +2.35 (principal values +2.09, +2.43 and +2.53), F −1.17 (principal values −1.57, −1.26 and −0.69).", "Static permittivity, with the ions free and the cell held: 8.20 in the plane of a and b and 7.09 along c, with a mean of 7.83. Of the 5.35 that the ions add to the mean, 2.57 comes from the vibration at 146 cm⁻¹ (kinetic energy 75% F and 25% Mn), 1.51 from that at 278 cm⁻¹ (59% F and 41% Mn) and 1.21 from that at 348 cm⁻¹ (82% F and 18% Mn). The polar vibrations' mean frequency, weighted by what each adds and taken over inverse squares, is 188 cm⁻¹.", "Optical vibrations at Γ, without the longitudinal shift, in cm⁻¹: 53, 113, 146* (×2), 211, 234 (×2), 249* (×2), 278*, 316, 325, 348* (×2), 464. Those marked * are infrared-active. The lowest one's kinetic energy is 100% F, and the highest one's 100% F. With the field that a long polar wave brings, the highest frequency in any direction is 479 cm⁻¹, and that vibration's kinetic energy is 70% F and 30% Mn."], "on_the_method": {"caveats": ["D3's coefficients change steeply with this crystal's size, which may have given it a false cell, energy, modulus or magnetic order."]}}, "run_times": {"this_calculation": ["Our DFT code, PBEsol+U single point, 2 runs (6 atoms, spin-polarised): 5 s (175 k-points) and 8 s (448 k-points) on 4 vCPUs (Intel Xeon).", "Our DFT code, PBEsol+U relaxation (6 atoms, 175 k-points, spin-polarised, 6 steps): 17 s on 4 vCPUs (Intel Xeon).", "Our DFT code, PBEsol+U single point with band energies, 2 runs (6 atoms, 448 k-points, spin-polarised): 17 s (bands at 39 k-points) and 21 s (bands at 141 k-points) on 4 vCPUs (Intel Xeon).", "Our DFT code, PBEsol+U DFPT Γ-point phonons, permittivity and Born charges with their ground state (6 atoms, 175 k-points, spin-polarised): 42 s on 16 vCPUs (Intel Xeon).", "Together these used 16 vCPU-minutes."]}}